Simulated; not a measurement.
{"formula": "Ag2InBSe4", "space_group": "I-4", "property": "second-order optical susceptibility", "method": {"name": "r²SCAN perturbation theory to third order, for the electrons at low frequency with the ions held", "program": "The DFT code, with our own scripts for the figures over directions", "known_error": "In our tests on CdTe, ZnGeP₂, GaAs and ZnO, whose gaps in r²SCAN are under 1.5 eV, the largest entries were 1.2, 1.2, 1.35 and 3.2 times those measured with infrared light (ZnO's by Zu et al., arXiv:2304.14532), and a smaller entry was far rougher."}, "notes": ["The response has local fields but no excitons, and keeps r²SCAN's own gap, which is about 1.0 eV on its k-mesh, though a mesh can miss the band edges.", "d is half of χ⁽²⁾, in Voigt's notation with x, y and z along a, b and c. Symmetry, and Kleinman's at low frequency, gives the entries that aren't listed, and all change sign in the inverted crystal.", "A powder's d is Kurtz and Perry's root mean square over orientations, which ignores phase matching. The largest d is a size, without its sign.", "The remaining notes are on the crystal's structure and ground state.", "r²SCAN puts Cu's and Ag's filled d levels too high, so such a compound's gap is typically 0.6 to 1.1 eV too narrow, and can close."], "structure": {"cell": {"a": 5.929, "c": 10.691}, "sites": [["Ag", "2a", 0, 0, 0], ["Ag", "2c", 0, 0.5, 0.25], ["In", "2b", 0, 0, 0.5], ["B", "2d", 0, 0.5, 0.75], ["Se", "8g", 0.2073, 0.2938, 0.8573]], "relaxed_in": "r²SCAN", "starting_structure": "a calculated one, made by putting other elements into a structure from the Materials Project or the Crystallography Open Database and relaxing it with the learned potential PET-OMat"}, "values": {"powder_d_pm_per_V": 58.1, "largest_d_with_pump_and_harmonic_polarised_alike_pm_per_V": 79.4, "light_polarised_for_that_d": "at θ = 55° from z and φ = 15° from x", "d_pm_per_V": {"d31": -59.5, "d14": -34.5}, "refractive_indices_for_light_polarised": {"across c": 2.869, "along c": 2.848}, "miller_ratio_pm_per_V": 0.156}, "ground_state": {"method": "r²SCAN", "program": "dft", "energy_above_hull_meV_per_atom": 32, "magnetic_order": "none"}, "notes_on_the_results": {"notes": ["Miller's ratio is the powder's d over the cube of the mean linear susceptibility. The run bounds its own numerical error at 0.01 pm/V in an entry of d."]}, "run_times": {"this_property": ["r²SCAN DFPT Raman tensors and χ⁽²⁾ with their ground state (8 atoms, 4×4×4 k-mesh, 9×9×9 k-mesh for the density and further k-points of its own for the field's response): 17 min on 16 vCPUs (AMD EPYC)."]}}